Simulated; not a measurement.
{"formula": "C14H12B2O4", "space_group": "P2_1/c", "property": "band gap", "method": {"name": "HSE06, without phonons or spin–orbit coupling, but for the values that name the coupling", "program": "dft", "known_error": ""}, "notes": ["HSE06's band edges were sought on its k-mesh, at points where the ground state's bands lie at or near their edges, and where its own levels pointed to a narrower gap. So a place that symmetry doesn't fix is usually taken from those bands, and is only rough.", "Coordinates of k are in the reciprocal axes of the conventional cell."], "values": {"band_gap_eV": 3.23, "gap_type": "indirect", "valence_top_at": "Γ", "conduction_bottom_at": "zone-boundary point k = (0.5, 0.5, −0.5)", "least_direct_gap_eV": 3.41, "least_direct_gap_at": "near k = (0, 0.44, 0)", "band_gap_with_spin_orbit_eV": 3.24}, "structure": {"cell": {"a": 10.855, "b": 5.002, "c": 13.931, "beta": 126.52}, "sites": [["C", "4e", 0.0404, 0.0028, 0.0542], ["C", "4e", 0.1096, 0.6859, 0.7421], ["C", "4e", 0.1291, 0.0109, 0.1803], ["C", "4e", 0.1915, 0.6721, 0.865], ["C", "4e", 0.2339, 0.2189, 0.2454], ["C", "4e", 0.2935, 0.0382, 0.4308], ["C", "4e", 0.3132, 0.2313, 0.3681], ["H", "4e", 0.0287, 0.6536, 0.1925], ["H", "4e", 0.1725, 0.6743, 0.41], ["H", "4e", 0.2496, 0.1276, 0.6987], ["H", "4e", 0.3756, 0.6767, 0.603], ["H", "4e", 0.3916, 0.1037, 0.9161], ["H", "4e", 0.4921, 0.1879, 0.2076], ["B", "4e", 0.3775, 0.0655, 0.568], ["O", "4e", 0.395, 0.6461, 0.1384], ["O", "4e", 0.4311, 0.1893, 0.1199]], "relaxed_in": "r²SCAN+rVV10", "starting_structure": "a measured one from the Crystallography Open Database"}, "ground_state": {"method": "r²SCAN+rVV10", "program": "dft", "energy_above_hull_meV_per_atom": 229, "band_gap_eV": 2.63, "magnetic_order": "none"}, "notes_on_the_results": {"notes": ["The gap with spin–orbit coupling is HSE06's, plus the 0.01 eV that the coupling adds to the gap in r²SCAN on this structure.", "The remaining notes are on the crystal's structure and ground state.", "Its volume ends 6% smaller than in the measured structure from which it began. The calculation leaves out thermal and zero-point expansion."]}, "run_times": {"this_property": ["HSE06 single point with band energies (64 atoms, 18 k-points, bands at 7 k-points): 30 s on 32 vCPUs (Intel Xeon).", "r²SCAN single point, 2 runs (64 atoms): 10 s (16 k-points) and 18 s (72 k-points) on 16 vCPUs (Intel Xeon).", "r²SCAN single point with band energies, 3 runs (64 atoms, 16 k-points): from 10 s (bands at 8 k-points) to 12 s (bands at 46 k-points) on 16 vCPUs, summing to 33 s.", "r²SCAN+SOC single point with band energies (64 atoms, 16 k-points, with a search for the band edges over many further k-points): 29 s on 16 vCPUs (Intel Xeon).", "Together these used 40 vCPU-minutes.", "Of these, the runs added for a study of the band edges with spin–orbit coupling (methods run: r²SCAN, r²SCAN+SOC) used 24 vCPU-minutes.", "A calculation may also rest on runs that weren't added for it."]}}